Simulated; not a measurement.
{"property": "capture of carriers at a defect's level", "host": "monoclinic HfO₂", "formula": "HfO2", "space_group": "P2_1/c", "defect": "F on a site of O", "symbol": "F_O", "level": "(+1/0)", "lies_on": "site 2 of O's 2 kinds (3 Hf at a mean 2.08 Å in the crystal)", "series": ["Capture at the levels of F_O in monoclinic HfO₂", "Capture at the (+1/0) level of F_O in monoclinic HfO₂, alone and with a neighbouring defect", "Capture at the (+1/0) level of defects on a site of O in monoclinic HfO₂", "Capture at the (+1/0) level of F on an anion's site, in several hosts"], "method": "Every value is calculated by DFT, and not measured, in our plane-wave PAW DFT code. Each is under its method's name: the screened hybrid HSE06; DD-r²SCAN, which is r²SCAN with a share of 1/ε∞ = 0.22 of unscreened exact exchange; the middle-range hybrid HISS; or plain r²SCAN, whose gap is too narrow. The cell has 144 sites, on r²SCAN's lattice, with one mean-value k-point and smooth cutoffs centred on 510 eV (HSE06 and HISS) and 570 eV (DD-r²SCAN and r²SCAN). Each charge's start came from a search of many sites, shapes and spins in r²SCAN and HSE06, on an earlier build. HSE06 relaxed those starts. To find two states that a downhill path joins, one charge's structure is then given the other charge and relaxed. Each method relaxed both states at those spins, and followed each along the line through the minima, with closed shells kept unpolarised. Lower electronic states were searched for at both minima's structures, and not at the other points. The points take a looser SCF tolerance than the default, which moved a test's energy by under 0.2 meV. Where the carrier leaves its orbital on the defect, the difference of the two curves is extended as a straight line. Levels have Kumagai and Oba's correction (Phys. Rev. B 89, 195205), and count from that method's own band edges. The ions beyond the cell are added, as a second vibration that a point charge displaces, to the relaxation energies, Huang–Rhys factors, light, barriers and cross-sections. Cross-sections follow Alkauskas, Yan and Van de Walle (Phys. Rev. B 90, 075202), on each method's anharmonic curves. All take HSE06's electron–phonon coupling with the bands within 26 meV of the edge, uncorrected for the cell's charge, and a point charge's Sommerfeld factor at HSE06's harmonic mean mass. That analysis is by our own code. There is no spin–orbit coupling, dispersion term, vibrational entropy or narrowing of the gap by vibrations.", "lab_check": {"result": "This kind missed most of the marks that were set before it was compared with measurements. Only its levels passed. The figures are HSE06's, mostly for Si, Ge and GaN, and no gate oxide or silicon nitride was checked.", "levels": "Passed in HSE06 and DD-r²SCAN, and missed in the other two. 55 of 57 were found, and missed by 0.13 eV on average (10% of the gap), and by up to 0.67. DD-r²SCAN's missed by 0.13, HISS's by 0.18 and r²SCAN's by 0.28. Differences within a host missed by 0.14 eV, which is 90% of their mean size, though those over 0.2 eV had the right sign in 93% of pairs. The only three in oxides (Ga₂O₃ and ZnO) were all about 0.4 eV too shallow (34 to 71% of their depth). HSE06's gaps of GaN and AlN are 8% too narrow, and the other hybrids' 5 to 16% too wide. Oxides' gaps may be further off.", "relaxation_energies": "Missed. 20 were too large by 0.17 eV on average (53% of the measured mean), as an offset and not a factor, and the other hybrids' were larger still. In GaN about 0.07 eV of that comes from how the measured ones are defined. Changes within a host were good to 28%, and those over 0.1 eV had the right sign in 96% of pairs. Ten phonon energies were 37% too low, largely as they leave out the ions beyond the cell.", "light": "Missed. All 16 energies were too low, by 0.45 eV on average (17%; DD-r²SCAN's missed by 12% and HISS's by 11%) and by up to 1.3 in ZnO, though changes over 0.2 eV within a host all had the right sign. Ten widths in GaN were within 11% on average, but their order was unreliable.", "cross_sections": "Missed badly. 30 of 44 got a value. The 16 that release under three times their relaxation energy were off by a median factor of 10, and by up to 10⁵. The other 14 were off by a median factor of about 6,000, and by up to 10¹⁰ or more, nearly all too low, as were all 7 at attractive centres.", "barriers": "Missed. The cross-sections' own had a value for only 11, which missed by 0.02 eV on average, or as much as their size. Of the 16 classical barriers on the curves, 8 were under 0.1 eV, and the rest were 0.12 to 2.3 eV. So a high barrier or a small cross-section here doesn't show that the real capture is slow."}, "known_error": "A random sample, of 69 levels of 25 defects, was repeated in HSE06 in a cell about twice as large, at one k-point. In gaps over 2 eV the levels moved by 0.3% of the gap on average, the relaxation energies by 1.5% of their mean and the barriers by 5% of theirs. In narrower gaps those were 1.3%, 7% and 27%, the last mostly in a few cases. Cross-sections typically moved under twofold, but at worst by over 10⁵ (in Ge). By the later, fuller set of those repeats, about one in nine distances between the minima, and one in seven Huang–Rhys factors, moved by 10% or more. Searching 26 crossings in all coordinates changed their barriers by about 20% of their mean, and lowered 5 by over 0.1 eV. In a small cell, VASP's HSE06 repeated 172 sums of the two relaxation energies to 0.3% of their mean in the wider gaps, and to 0.5% in the narrower. In one more it ended in another electronic state, and was 55% higher. A barrier that rests on an extended curve is rough. Searching 61 defects again, with three times the random moves, found a lower state at 7 of their 183 stable charges (4%).", "definitions": "Q is the mass-weighted distance along the straight line from the higher charge's minimum (x = 0) to the lower's (x = 1). A charge's relaxation energy is its energy at the other's structure above its own minimum. Its phonon energy is from the cell's curvature along Q about that minimum, and its Huang–Rhys factor counts the phonons in its relaxation. A barrier on the curves is the least classical energy at which the two states meet, with the carrier at its band's edge. Tunnelling or a crossing off the line can make a real activation energy far lower, and a repulsive centre's field adds to it. Marcus's is (released − λ)²/4λ, for the mean relaxation energy λ, where the two are within twofold. A capture is inverted if it releases more than the final charge's relaxation energy. Light's energies are vertical ones, between the level and that band's edge. They're given where they lie in the gap and both charges keep the carrier on the defect, and don't show that it glows. A width is at half height, for a Gaussian. It takes one vibration along the line for all those in the cell, and so is narrower than they would give wherever soft and stiff ones both take part. A cross-section is for direct capture by many phonons alone, into one final structure, and is the coefficient over √(3kT/m), with the density-of-states mass. It leaves out capture through excited or hydrogen-like states, other vibrations, Auger capture and light, so a real one can be far larger. The carrier is taken to be in its band, though many oxides trap holes by themselves. A host's atom between the sites, with an empty site beside it, has sometimes just swung aside by about 1 Å, with its bonds whole. A small v is a vacancy.", "notes_with_values_in_HSE06_unless_they_name_another_method": ["In this host HSE06 traps a hole with no defect, about 0.11 eV from its band's edge. So a defect binds one only by as much as its level is deeper than that."], "band_gap_eV": {"HSE06": 5.72, "DD-r²SCAN": 6.58, "HISS": 6.58, "r²SCAN": 4.59}, "level_above_valence_band_eV": {"HSE06": 5.54, "DD-r²SCAN": 6.05, "HISS": 6.3}, "distance_between_the_minima_u½Å": {"HSE06": 2.29, "DD-r²SCAN": 2.46, "HISS": 2.44}, "longest_move_of_an_atom_Å": {"HSE06": 0.19, "DD-r²SCAN": 0.2, "HISS": 0.2}, "part_of_each_relaxation_energy_from_ions_beyond_the_cell_eV": 0.28, "states": [{"charge": 1, "net_spin_μB": 0, "structure_in_HSE06": "One F lies on a 3-fold site of O, with 3 Hf at 2.15 to 2.28 Å and 6 O at 2.48 to 2.77 Å.", "relaxation_energy_eV": {"HSE06": 1.02, "DD-r²SCAN": 1.13, "HISS": 1.15}, "phonon_energy_meV": {"HSE06": 34, "DD-r²SCAN": 34, "HISS": 34}, "Huang_Rhys_factor": {"HSE06": 25.0, "DD-r²SCAN": 28.0, "HISS": 29.0}}, {"charge": 0, "net_spin_μB": 1, "structure_in_HSE06": "One F lies on a 3-fold site of O, with 3 Hf at 2.18 to 2.26 Å and 6 O at 2.48 to 2.78 Å.", "relaxation_is_a_rough_one_from_an_extended_curve_in": "HSE06, DD-r²SCAN and HISS", "relaxation_energy_eV": {"HSE06": 0.71, "DD-r²SCAN": 0.86, "HISS": 0.89}, "phonon_energy_meV": {"HSE06": 29, "DD-r²SCAN": 31, "HISS": 31}, "Huang_Rhys_factor": {"HSE06": 18.0, "DD-r²SCAN": 22.0, "HISS": 23.0}}], "electron_capture": {"reaction": "F_O(+1) + e⁻ → F_O(0)", "centre": "attractive", "energy_released_eV": {"HSE06": 0.18, "DD-r²SCAN": 0.53, "HISS": 0.28}, "barrier_rests_on_an_extended_curve_in": "HSE06, DD-r²SCAN and HISS", "barrier_on_the_curves_eV": {"DD-r²SCAN": 0.04}, "Marcus's_barrier_eV": {"HSE06": 0.13, "DD-r²SCAN": 0.06, "HISS": 0.14}, "absorbed_light_that_frees_the_carrier_eV": {"HSE06": 1.2, "DD-r²SCAN": 1.65, "HISS": 1.43}, "doubts_on_the_cross_section": "A value over 2.7e-14 cm² passes what s-wave scattering allows at 300 K, so it only shows that the capture is very fast.", "direct_multiphonon_cross_section_at_300_K_cm²": {"HSE06": 3.4e-14, "DD-r²SCAN": 5.7e-13, "HISS": 2.6e-14}, "its_range_among_the_hybrids_in_decades": 1.3, "in_HSE06": {"coupling_eV_per_u½Å": 0.11, "coupling_taken_at": "F_O(0)", "Sommerfeld_factor_at_300_K": 10.0, "coefficient_at_300_K_cm³_per_s": 3.2e-07, "cross_section_cm²": {"150 K": 1.7e-14, "450 K": 4.9e-14}, "its_activation_energy_near_300_K_eV": 0.03}}, "hole_capture": {"reaction": "F_O(0) + h⁺ → F_O(+1)", "centre": "neutral", "energy_released_eV": {"HSE06": 5.54, "DD-r²SCAN": 6.05, "HISS": 6.3}, "barrier_on_the_curves_eV": {"HSE06": "over 2.5", "DD-r²SCAN": "over 2.5", "HISS": "over 2.5"}, "Marcus's_barrier_eV": {"HSE06": "over 2.5", "DD-r²SCAN": "over 2.5", "HISS": "over 2.5"}, "emitted_light_eV": {"HSE06": 4.52, "DD-r²SCAN": 4.93, "HISS": 5.15}, "its_width_at_0_K_eV": {"HSE06": 0.54, "DD-r²SCAN": 0.56, "HISS": 0.57}, "doubts_on_the_cross_section": "In HSE06 the capture releases over three times its relaxation energy, where one vibration gives far too little, and other routes usually take over.", "direct_multiphonon_cross_section_at_300_K_cm²": {"HSE06": "under 1e-24", "DD-r²SCAN": "under 1e-24", "HISS": "under 1e-24"}, "in_HSE06": {"coupling_eV_per_u½Å": 0.0086, "coupling_taken_at": "F_O(0)", "Sommerfeld_factor_at_300_K": 1.0}}, "agreement_between_methods": {"the_level_lies": {"in the gap's upper half": "HSE06, DD-r²SCAN and HISS"}, "the_lower_barrier_on_the_curves_is": {"the electron's": "HSE06, DD-r²SCAN and HISS"}, "the_electron's_capture_is": {"not inverted": "HSE06, DD-r²SCAN and HISS"}, "the_hole's_capture_is": {"inverted": "HSE06, DD-r²SCAN and HISS"}, "range_of_λ_among_the_hybrids_as_percent_of_its_mean": 16}, "atoms_in_HSE06": {"orbital_that_takes_the_carrier": "By Löwdin's projections at x = 0.5 and one k-point, which can make like atoms differ, it has 26% on Hf1 (mostly d), 15% on Hf6 (mostly d), 9% on Hf4 (mostly d) and 5% on Hf5 (mostly d), and 14% on the half of the atoms that is furthest from the defect.", "bonds_and_near_distances_that_change_most_Å_from_+1_to_0": ["Hf1–Hf6 3.36 → 3.20", "Hf5–O9 2.266 → 2.122", "Hf1–O7 2.119 → 2.200", "Hf1–O9 2.068 → 2.129", "Hf1–F1 2.151 → 2.210", "O8–Hf1 2.216 → 2.269", "Hf6–O10 2.021 → 2.070"], "columns": "atom | place at x = 0, in Å from the defect's middle | move to x = 1, in Å | moments at x = 0 and 1, in μB | Bader charges likewise", "nearest_atoms": ["F1 | 0.00 0.00 0.00 | -0.01 0.02 0.00 | 0.00 0.01 | -0.81 -0.82", "Hf1 | 1.79 1.16 0.25 | 0.03 0.09 -0.04 | 0.00 0.31 | 2.78 2.53", "Hf2 | -1.30 -1.59 0.73 | 0.01 0.01 -0.01 | 0.00 0.00 | 2.79 2.79", "Hf3 | -0.82 0.72 -2.00 | 0.01 0.00 0.01 | 0.00 0.01 | 2.78 2.77", "O1 | -2.25 -0.46 -0.93 | 0.00 0.00 0.00 | 0.00 0.00 | -1.41 -1.41", "O2 | 0.92 1.74 -1.61 | 0.01 -0.01 -0.01 | 0.00 0.01 | -1.36 -1.38", "O3 | -0.48 -0.81 2.53 | 0.00 0.00 0.01 | 0.00 0.00 | -1.36 -1.36", "O4 | 0.48 -2.54 0.93 | 0.01 0.01 -0.01 | 0.00 0.00 | -1.36 -1.36", "O5 | 0.37 -0.82 -2.62 | 0.00 -0.01 0.00 | 0.00 0.00 | -1.36 -1.36", "O6 | 0.49 2.55 0.97 | -0.08 -0.03 0.07 | 0.00 0.03 | -1.36 -1.37", "O7 | 2.32 -0.35 1.64 | 0.01 0.01 0.01 | 0.00 0.01 | -1.41 -1.41", "O8 | 2.74 -0.43 -0.96 | 0.01 -0.02 -0.01 | 0.00 0.01 | -1.41 -1.41", "O9 | 3.26 2.24 -0.73 | 0.17 -0.05 -0.09 | 0.00 0.06 | -1.40 -1.45", "Hf4 | 2.09 3.26 -2.38 | 0.02 0.00 0.03 | 0.00 0.11 | 2.78 2.71", "Hf5 | 4.34 0.66 -1.95 | 0.00 -0.01 -0.01 | 0.00 0.04 | 2.77 2.76", "Hf6 | 3.92 3.72 0.68 | -0.07 -0.04 -0.02 | 0.00 0.19 | 2.77 2.65", "O10 | 5.07 5.21 -0.05 | -0.01 -0.01 0.00 | 0.00 0.00 | -1.36 -1.36"]}, "curves_in_HSE06": {"columns": "x | Q in u½Å | the cell's energy in eV above its own minimum, of F_O(+1) | of F_O(0). Brackets mark a point that the curve leaves out, as one charge's electrons are changing their state there or before it, and a dash one that wasn't obtained.", "points": ["-1.94 | -4.43 | 2.599 | (2.649)", "-1.42 | -3.24 | 1.397 | (1.480)", "-0.92 | -2.11 | 0.597 | (0.707)", "-0.44 | -1.01 | 0.137 | (0.268)", "0.00 | 0.00 | 0.000 | (0.134)", "0.25 | 0.57 | 0.045 | (0.140)", "0.50 | 1.14 | 0.181 | 0.100", "0.75 | 1.71 | 0.409 | 0.030", "1.00 | 2.29 | 0.731 | 0.000", "1.55 | 3.55 | 1.784 | 0.189", "1.97 | 4.50 | 2.890 | 0.619", "2.42 | 5.54 | 4.425 | 1.412", "2.89 | 6.61 | 6.359 | 2.610"]}, "host_crystal": {"primitive_cell_Å": ["5.1136 0.0000 -0.0068", "0.0000 5.1816 0.0000", "-0.8647 0.0000 5.2237"], "supercell_matrix": [[-1, 2, -1], [1, 2, 1], [2, -1, -1]], "nearest_image_Å": 12.4, "means_over_directions_in_r²SCAN": {"optical_permittivity": 4.55, "static_permittivity": 17.6, "mean_longitudinal_optical_phonon_meV": 83}, "masses_of_one_band_and_valley_in_HSE06": {"electron": {"density_of_states": 1.6, "harmonic_mean": 1.3}, "hole": {"density_of_states": 3.1, "harmonic_mean": 2.7}}}, "notes_on_the_results": {"notes_with_values_in_HSE06_unless_they_name_another_method": ["In r²SCAN a carrier spread over the cell on relaxing, so there are no values."]}, "run_times": ["HSE06 relaxation and search for lower electronic states in our DFT code, 3 runs (144 atoms): 29 to 35 s each on one H200.", "HSE06 in our DFT code: both charges' relaxations, the points of both curves, and the searches for lower electronic states (144 atoms): 239 s on one H200.", "HSE06 relaxation of the perfect supercell, and band edges in the primitive cell, in our DFT code (144 atoms): 19 s on one H200.", "HSE06 electron–phonon couplings with the band edges in our DFT code (144 atoms): 107 s on one H200.", "DD-r²SCAN in our DFT code: both charges' relaxations, the points of both curves, and the searches for lower electronic states (144 atoms): 316 s on one H200.", "DD-r²SCAN relaxation of the perfect supercell, and band edges in the primitive cell, in our DFT code (144 atoms): 26 s on one H200.", "HISS in our DFT code: both charges' relaxations, the points of both curves, and the searches for lower electronic states (144 atoms): 283 s on one H200.", "HISS relaxation of the perfect supercell, and band edges in the primitive cell, in our DFT code (144 atoms): 49 s on one H200.", "r²SCAN in our DFT code: both charges' relaxations, the points of both curves, and the searches for lower electronic states (144 atoms): 616 s on 32 vCPUs (AMD EPYC).", "r²SCAN relaxation of the perfect supercell, and band edges in the primitive cell, in our DFT code (144 atoms): 21 s on 32 vCPUs (AMD EPYC)."]}